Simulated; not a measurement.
{"formula": "ScCrS3", "space_group": "R-3", "property": "magnetic ground state among collinear orders", "method": {"name": "r²SCAN", "program": "dft", "known_error": "On insulators without a U in our tests, it told rightly whether a magnet has a net moment or is an antiferromagnet in 124 of 135, missed measured ordered moments by 0.4 μB on average, and gave an order to 9 of 22 that really have none. Its competing phases and elements may have used one too. Put on one zero, their energies agreed within 0.13 meV per atom in nine of ten, but about one magnetic run in fifty ended in another state."}, "notes": ["The moments are spins alone, and a site's is that within a sphere whose radius is about 0.4 of its atom's shortest bond."], "caution": "Some of these results are doubtful; see the notes after them.", "values": {"magnetic_order": "ferromagnetic", "kind_of_order_is_decided_in_this_method": false, "net_moment_μB_per_formula_unit": 3.0, "magnetisation_T": 0.37, "site_moments_μB": {"Sc": 0.04, "Cr": 2.75, "S": -0.04}, "list_of_orders": [{"order": "parallel spins", "energy_meV_per_magnetic_atom": 0}, {"order": "spins opposed in none of the Cr–Cr pairs at 3.62 Å, all at 5.39 Å and all at 6.91 Å", "energy_meV_per_magnetic_atom": 0.1}, {"order": "spins opposed in 1/3 of the Cr–Cr pairs at 3.62 Å, none at 5.39 Å and 1/3 at 6.91 Å", "energy_meV_per_magnetic_atom": 5.6}, {"order": "spins opposed in 1/3 of the Cr–Cr pairs at 3.62 Å, all at 5.39 Å and 1/3 at 6.91 Å", "energy_meV_per_magnetic_atom": 5.8}, {"order": "spins opposed in all of the Cr–Cr pairs at 3.62 Å, none at 5.39 Å and none at 6.91 Å", "energy_meV_per_magnetic_atom": 18.2}]}, "structure": {"cell": {"a": 6.248, "c": 16.925}, "sites": [["Sc", "6c", 0, 0, 0.1516], ["Cr", "6c", 0, 0, 0.3406], ["S", "18f", 0.0159, 0.3644, 0.921]], "relaxed_in": "r²SCAN", "starting_structure": "a calculated one from the Alexandria database"}, "ground_state": {"method": "r²SCAN", "program": "dft", "energy_above_hull_meV_per_atom": 61}, "notes_on_the_results": {"notes": ["By their coarse meshes of k-points, the list's energies can be several meV off.", "The magnetic order is undecided, since the lowest states are too close to rank with confidence. One of them has opposed spins and no net moment, and the values are for another.", "This is the lowest state found from ten collinear starts. The list's distances and energies, per Cr, are from rougher runs with fewer k-points, on the structure relaxed from parallel spins. With the full k-points, and relaxed only where that promised a gain, the best other state lies 0.1 meV per Cr higher. The gap depends on the order: in r²SCAN and on the same k-points, another state, with opposed spins and no net moment, has a gap that is 0.22 eV wider. The list leaves out further states, from +5.9 up.", "Without a U, the gap in r²SCAN of a compound with moments on an open d shell can be several times too narrow."]}}